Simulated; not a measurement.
{"formula": "Na3HfV2Se6", "space_group": "C2/m", "property": "magnetic ground state among collinear orders", "method": {"name": "r²SCAN", "program": "dft", "known_error": "On insulators without a U in our tests, it told rightly whether a magnet has a net moment or is an antiferromagnet in 124 of 135, missed measured ordered moments by 0.4 μB on average, and gave an order to 9 of 22 that really have none. Its competing phases and elements may have used any of our builds. Put on one zero, their energies agreed within 0.13 meV per atom in nine of ten, but about one magnetic run in fifty ended in another state."}, "notes": ["The moments are spins alone, and a site's is that within a sphere whose radius is about 0.4 of its atom's shortest bond.", "A label such as Se2 counts that element's sites, in the structure's order.", "The values with spin–orbit coupling rest on a further run, with no atom moved and the spins started along c. All the others leave it out."], "caution": "Some of these results are doubtful; see the notes after them.", "values": {"magnetic_order": "antiferromagnetic", "kind_of_order_is_decided_in_this_method": false, "net_moment_μB_per_formula_unit": 0.0, "site_moments_μB": {"V": [2.15, -2.15], "Se2": [0.04, -0.04, 0.0]}, "with_spin_orbit": {"sizes_of_spin_moments_μB": {"V": 2.15}}, "without_it_on_the_same_k_points": {"sizes_of_spin_moments_μB": {"V": 2.15}}, "list_of_orders_from_another_structure_or_filling": [{"order": "parallel spins", "energy_meV_per_magnetic_atom": 0}, {"order": "spins opposed in 1/3 of the V–V pairs at 3.83 Å and 1/8 at 7.20 Å", "energy_meV_per_magnetic_atom": 0.6}, {"order": "spins opposed in none of the V–V pairs at 3.83 Å and all at 7.20 Å", "energy_meV_per_magnetic_atom": 3.0}, {"order": "the ground state's order (spins opposed in 1/3 of the V–V pairs at 3.83 Å and 1/4 at 7.20 Å)", "energy_meV_per_magnetic_atom": 3.8}, {"order": "spins opposed in all of the V–V pairs at 3.83 Å and half at 7.20 Å", "energy_meV_per_magnetic_atom": 28}]}, "structure": {"cell": {"a": 6.545, "b": 11.495, "c": 7.257, "beta": 107.71}, "sites": [["Na", "2a", 0, 0, 0], ["Na", "4g", 0, 0.3361, 0], ["Hf", "2d", 0, 0.5, 0.5], ["V", "4h", 0, 0.1721, 0.5], ["Se", "4i", 0.2311, 0, 0.7106], ["Se", "8j", 0.2422, 0.3323, 0.7167]], "relaxed_in": "r²SCAN", "starting_structure": "a calculated one from the Alexandria database"}, "ground_state": {"method": "r²SCAN", "program": "dft", "energy_above_hull_meV_per_atom": 0}, "notes_on_the_results": {"notes": ["The lowest orders lie so close that the rougher and the final runs rank them differently, so the kind of order isn't decided.", "By their coarse meshes of k-points, the list's energies can be several meV off.", "The runs in the list of orders had another structure, spin state or filling of the orbitals than the ground state, so their energies don't measure the coupling of its spins.", "Spins are opposed in half of the V–V pairs at 3.73 Å and in none at 3.96 Å. The spins form (110) layers 1.9 to 3.6 Å apart, two up and two down.", "This is the lowest state found from 14 collinear starts. The list's distances and energies, per V, are from rougher runs with fewer k-points, on the structure to which parallel spins first relaxed. With the two compared states relaxed and with the full k-points, this state lies 1.3 meV per V below parallel spins. The list leaves out further states, from +4.5 up.", "Parallel spins gain 36 meV per V by a distortion that changes the crystal's symmetry, to which an opposed order led, and the comparison allows for that.", "In its magnetic order, a distortion strains the crystal by up to 0.9% and shifts atoms by up to 0.10 Å, which is averaged out in the structure that is given. Before that averaging, V has 6 Se at 2.58 to 2.68 Å.", "Without a U, the gap in r²SCAN of a compound with moments on an open d shell can be several times too narrow."]}}